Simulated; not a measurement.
{"formula": "Ba4Sn2O", "space_group": "P2_1/m", "property": "Seebeck coefficient against doping and temperature", "of": {"carriers": "electrons"}, "method": {"name": "Boltzmann equation at a constant relaxation time, on r²SCAN's bands with spin–orbit coupling", "program": "The DFT code and BoltzTraP2 26.3.1", "known_error": "In our tests on six undoped semimetals at 300 K, it had the wrong sign in four, and missed the measured coefficients by 9 to 177 μV/K. In later tests with the DFT code on ScAs and WSi₂, whose bands overlap by over 1 eV, it had the right signs, and missed their small coefficients by up to 7 μV/K. In our tests on 18 doped crystals with gaps under 1 eV in r²SCAN, it missed 76 measured coefficients by 24 μV/K in the median, and nine in ten by under 100. Our checks add no k-points between the lines that a note describes, so a value can occasionally be off by several times what they show, above all where many bands cross near an edge, as in a supercell."}, "notes": ["Each mass is that of one parabolic band with as many electrons and the same conductivity or Seebeck coefficient. Those are of the electrons alone, and count the undoped crystal's own among them.", "The values without an axis are for grains of all orientations side by side. In so low a symmetry the axes are the conductivity's principal ones, which are found anew at each doping and temperature.", "While one sign of carrier conducts, the coefficient depends on how the relaxation time changes with energy, and not on its length. The second set of values has scattering in proportion to the density of states, which in doped crystals missed measurements by more, nearly always falling short, and sometimes had the wrong sign. Among undoped semimetals it had the measured sign in CoSi, NbP, NbAs, TaAs and ScAs, but on r²SCAN's bands not in Fe₂VAl.", "Doping only moves the Fermi level in the static crystal's bands, which is crude at 10²¹ per cm³. Phonon drag and polarons are left out, and whether the crystal can be so doped or so heated isn't calculated."], "caution": "Some of these results are doubtful; see the notes after them.", "values": {"net_doping_per_cm3": [1e+18, 1e+19, 1e+20, 1e+21], "seebeck_coefficient_microvolt_per_K": {"300 K": [-19, -26, -80, -44], "600 K": [-22, -25, -55, -73], "900 K": [-23, -25, -42, -83]}, "seebeck_coefficient_with_scattering_by_density_of_states_microvolt_per_K": {"300 K": [27, 24, 4, -34], "600 K": [47, 46, 34, -35], "900 K": [42, 42, 37, -17]}, "seebeck_coefficient_by_axis_microvolt_per_K": {"best conducting": {"300 K": [null, null, null, -47], "600 K": [-39, -43, -77, -76], "900 K": [-37, -39, -57, -82]}, "second": {"300 K": [7, 1, -44, -28], "600 K": [42, 40, 12, -56], "900 K": [43, 42, 27, -83]}, "third": {"300 K": [-40, -43, -63, -45], "600 K": [-89, -89, -90, -83], "900 K": [-121, -121, -120, -89]}}, "conductivity_over_relaxation_time_1e18_per_ohm_m_s": {"300 K": [5.4, 5.4, 6.8, 26], "600 K": [9.2, 9.2, 9.8, 24], "900 K": [13, 13, 13, 23]}, "conductivity_over_relaxation_time_by_axis_1e18_per_ohm_m_s": {"best conducting": {"300 K": [null, null, null, 54], "600 K": [15, 15, 17, 49], "900 K": [22, 22, 23, 45]}, "second": {"300 K": [5.3, 5.3, 5.9, 13], "600 K": [8.2, 8.2, 7.8, 12], "900 K": [11, 11, 11, 13]}, "third": {"300 K": [3.2, 3.2, 4.0, 10], "600 K": [4.1, 4.1, 4.7, 11], "900 K": [4.6, 4.6, 5.2, 11]}}, "undoped_seebeck_coefficient_microvolt_per_K": {"300 K": -18, "600 K": -22, "900 K": -23}, "undoped_seebeck_coefficient_with_scattering_by_density_of_states_microvolt_per_K": {"300 K": 27, "600 K": 47, "900 K": 42}, "undoped_seebeck_coefficient_by_axis_microvolt_per_K": {"best conducting": {"300 K": null, "600 K": -38, "900 K": -37}, "second": {"300 K": 8, "600 K": 42, "900 K": 43}, "third": {"300 K": -40, "600 K": -89, "900 K": -121}}, "undoped_conductivity_over_relaxation_time_1e18_per_ohm_m_s": {"300 K": 5.4, "600 K": 9.2, "900 K": 13}, "undoped_conductivity_over_relaxation_time_by_axis_1e18_per_ohm_m_s": {"best conducting": {"300 K": null, "600 K": 15, "900 K": 22}, "second": {"300 K": 5.3, "600 K": 8.2, "900 K": 11}, "third": {"300 K": 3.2, "600 K": 4.0, "900 K": 4.6}}, "undoped_carriers_of_each_sign_per_cm3": {"300 K": 5e+19, "600 K": 1.2e+20, "900 K": 2.1e+20}, "fermi_level_above_the_conduction_band_bottom_eV": {"300 K": [0.04, 0.04, 0.07, 0.2], "600 K": [0.02, 0.02, 0.04, 0.19], "900 K": [0.0, 0.0, 0.02, 0.17]}, "conductivity_mass_in_electron_masses": {"300 K": [0.5, 0.51, 0.59, 1.1], "600 K": [0.8, 0.8, 0.84, 1.2], "900 K": [1.0, 1.0, 1.1, 1.3]}, "seebeck_mass_in_electron_masses": {"300 K": [1.2, 1.2, 1.4, 1.5], "600 K": [1.4, 1.4, 1.5, 1.4], "900 K": [1.4, 1.4, 1.4, 1.3]}, "highest_power_factor_over_relaxation_time_1e10_W_per_m_K2_s": {"300 K": 8.4, "600 K": 14, "900 K": 16}, "doping_at_that_power_factor_per_cm3": {"300 K": 3e+20, "600 K": 7e+20, "900 K": 1e+21}, "seebeck_coefficient_at_that_power_factor_microvolt_per_K": {"300 K": -83, "600 K": -87, "900 K": -83}, "overlap_of_these_bands_eV": 0.07}, "structure": {"cell": {"a": 8.376, "b": 7.612, "c": 8.923, "beta": 104.19}, "sites": [["Ba", "2e", 0.076, 0.25, 0.377], ["Ba", "2e", 0.5858, 0.25, 0.4387], ["Ba", "4f", 0.2723, 0.0026, 0.0656], ["Sn", "2e", 0.3591, 0.25, 0.7425], ["Sn", "2e", 0.9981, 0.25, 0.7585], ["O", "2e", 0.3152, 0.25, 0.2511]], "relaxed_in": "r²SCAN", "starting_structure": "a calculated one from the Alexandria database"}, "ground_state": {"method": "r²SCAN", "program": "dft", "energy_above_hull_meV_per_atom": 90, "magnetic_order": "none"}, "notes_on_the_results": {"notes": ["The undoped crystal's own electrons and holes change the coefficient by 10 μV/K or more up to 10²⁰ per cm³ at 300 K, up to 10²⁰ at 600 K and up to 10²¹ at 900 K, and the second set's often at heavier doping and lower temperature too. Those values hang on the overlap, and on giving electrons and holes the same relaxation time. r²SCAN can close a real gap. HSE06 gives these bands no gap.", "The bands have an overlap of 0.07 eV, against an overlap of 0.08 eV without spin–orbit coupling. A narrow gap or an overlap can change much with the method, and these results with it.", "Within 0.3 eV of their bottom, the conduction bands have minima at a point near k = (0.21, 0, −0.13) (2 valleys), at the zone-boundary point k = (0.5, 0, 0) (one valley, 0.04 eV higher), at the zone-boundary point k = (0.5, 0, 0) (one valley, 0.09 eV higher) and at the zone-boundary point k = (0.5, 0, −0.5) (one valley, 0.19 eV higher). Here k is in the reciprocal axes of the conventional cell. Valleys with a barrier of under 15 meV between them count as one. Where two bands cross, the interpolation can make the crossing look like a valley.", "The sums count the calculated bands' states within 1.2 eV of the band edges, with BoltzTraP2's limit on the Fermi function's argument (fd._FD_XMAX) set to 60. For the second set, our script finds the mean squared velocity at each energy in bins of 0.005 meV, on up to eight randomly shifted k-meshes.", "BoltzTraP2 interpolated the bands from 1,579 k-points that symmetry leaves distinct, and misses further points near the edges by about 1 meV. The crystal's lattice planes lie up to 8.7 Å apart, so each k-point near a band edge was put on a line of 16 across the zone, at right angles to those planes. As a check, the sums were repeated with lines of half as many, and with a Fourier series that is smoother from one line to the next, and on a coarser mesh of the interpolated bands, each time with other random shifts. That changes the given tables of Seebeck coefficients and conductivities by 5% or less, with a coefficient's size taken as at least 86 μV/K and at most 500. Any that it changes by over 5%, or doesn't give, is null, as is an axis's coefficient wherever its conductivity is. So is any mass or power factor that rests on one, or itself changes by over 10%, or whose best doping isn't settled.", "If the real crystal has a gap, even HSE06 may leave it too narrow or closed, since the structure was relaxed without one, which can move the bonds that set it.", "The undoped values hang on the overlap, and the coefficient above all on the assumption that electrons and holes have the same relaxation time. At 300, 600 and 900 K the two sets disagree even in its sign, so the bands alone don't settle it.", "The highest power factor is sought among the dopings of 10¹⁷ to 10²¹ per cm³ that give the coefficient the carriers' own sign, and leave the Fermi level within 0.5 eV of the overlap. At 900 K it is still rising at one of those limits. At 300, 600 and 900 K its coefficient is under 100 μV/K in size, so the carriers' own conduction of heat would leave a poor thermoelectric.", "The remaining notes are on the crystal's structure and ground state.", "The ground state's bands, in r²SCAN, touch or overlap only slightly, and that functional can close a real gap."]}, "run_times": {"this_property": ["r²SCAN+SOC single point with band energies, 4 runs (14 atoms, 96 k-points): from 41 s (bands at 28 k-points) to 4.4 min (bands at 116 k-points) on 16 vCPUs (AMD EPYC), summing to 8.7 min.", "r²SCAN+SOC single point with band energies, 5 runs (14 atoms, 96 k-points): from 3.6 min to 10 min (both of those: bands at 243 k-points) on 16 vCPUs (Intel Xeon), summing to 29 min.", "BoltzTraP2, band interpolation and Boltzmann transport, 4 runs (14 atoms, 14 bands): from 38 s to 60 s (both of those: 1,579 irreducible k-points) on 4 vCPUs (Intel Xeon), summing to 3.4 min.", "BoltzTraP2, band interpolation and search for valleys (14 atoms, 14 bands, 368 irreducible k-points): 8 s on 4 vCPUs (Intel Xeon).", "Together these used 10 vCPU-hours."]}}